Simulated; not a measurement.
{"series": "On fluorinated anatase TiO₂(101), with 10.3 F per nm², MCl₄ hands one Cl to one Ti atom, and leaves with one of the surface's halogen atoms", "what_changes": "the central atom M", "about": "These values are gathered from the members' own records, and the series may have further members that aren't given here. A pair of members is compared in the methods that have both. The methods disagree on it if two put it in opposite orders, each by more than any stated margin, and it's otherwise too close to tell if one is within that margin. Signs are counted likewise. A percentage is null where the mean size is within the margin. Agreement between methods doesn't show that they're right.", "quantities": [{"quantity": "the barrier from the lowest earlier minimum on the surface to the saddle, in eV", "methods_and_checks": ["A model of a step in thermal atomic layer etching. Materials and reagents are varied systematically, so this pair needn't be a known or workable etch. A star marks what is bound to the surface. Each gas is the one written molecule, though some would condense or form dimers, as those of Al and Ga do strongly. Plane-wave PAW DFT on slabs in the DFT code, with no zero-point terms. A learned potential proposed the structures, r²SCAN+rVV10 converged them, and any other method is a single point on those. This sort missed our check against the temperatures at which chlorosilanes begin to exchange Cl for F on fluoride powders, which tests only an order. Over 14 cases, the path's highest point over the free reagent in r²SCAN+rVV10 put 16 of 22 like pairs (73%) in the measured order, where the mark was 75% and chance gives 50%. No other reagent or sort of surface was tested. Si(CH₃)₄, which doesn't react, lay above SiCl₄ on 5 of the 5 fluorides that have both values, where the mark was 5 of 6. No single step's measured barrier was found. RPBE has no dispersion term, so can put a state that dispersion binds, as it does a large adsorbed molecule, far too high. The methods' agreement is therefore also counted without it. A search with twice the effort and another seed led DFT to a highest saddle or a product over 0.1 eV lower in 8 of 28 repeated cases (by up to 1.19 eV), and to another sort of outcome in 3. On bare oxides alone, it found a lower one in 4 of 7. "], "members": [{"member": "Si", "note": "F* + SiCl₄ → Cl* + SiFCl₃. Si goes to a terminal F of the same Ti atom.", "r²SCAN+rVV10": 1.36, "HSE06-D3(BJ)": 1.48, "rev-vdW-DF2": 1.36, "RPBE": 1.88, "ωB97M-V": 1.48}, {"member": "Ti", "note": "F* + TiCl₄ → Cl* + TiFCl₃. Ti goes to a terminal F of the same Ti atom.", "r²SCAN+rVV10": 0.76, "HSE06-D3(BJ)": 0.82, "rev-vdW-DF2": 0.81, "RPBE": 1.22, "ωB97M-V": 0.85}], "agreement": {"margin": 0.03, "all methods but RPBE": {"on_each_member's_sign": {"agree": 2, "disagree": 0}, "on_each_pair's_order": {"agree": 1, "disagree": 0}}, "all methods": {"on_each_member's_sign": {"agree": 2, "disagree": 0}, "on_each_pair's_order": {"agree": 1, "disagree": 0}}, "HSE06-D3(BJ) against r²SCAN+rVV10": {"on_each_member's_sign": {"agree": 2, "disagree": 0}, "on_each_pair's_order": {"agree": 1, "disagree": 0}, "mean_difference": 0.09, "mean_absolute_difference_as_percent_of_the_mean_size": 8.5, "mean_absolute_difference_in_changes_between_members_as_percent_of_their_mean_size": 10.0}, "rev-vdW-DF2 against r²SCAN+rVV10": {"on_each_member's_sign": {"agree": 2, "disagree": 0}, "on_each_pair's_order": {"agree": 1, "disagree": 0}, "mean_difference": 0.025, "mean_absolute_difference_as_percent_of_the_mean_size": 2.4, "mean_absolute_difference_in_changes_between_members_as_percent_of_their_mean_size": 8.3}, "ωB97M-V against r²SCAN+rVV10": {"on_each_member's_sign": {"agree": 2, "disagree": 0}, "on_each_pair's_order": {"agree": 1, "disagree": 0}, "mean_difference": 0.105, "mean_absolute_difference_as_percent_of_the_mean_size": 9.9, "mean_absolute_difference_in_changes_between_members_as_percent_of_their_mean_size": 5.0}, "RPBE against r²SCAN+rVV10": {"on_each_member's_sign": {"agree": 2, "disagree": 0}, "on_each_pair's_order": {"agree": 1, "disagree": 0}, "mean_difference": 0.49, "mean_absolute_difference_as_percent_of_the_mean_size": 46.2, "mean_absolute_difference_in_changes_between_members_as_percent_of_their_mean_size": 10.0}}}, {"quantity": "the largest rise on the whole way from the reactants to the products, any desorption included, in eV", "methods_and_checks": ["A model of a step in thermal atomic layer etching. Materials and reagents are varied systematically, so this pair needn't be a known or workable etch. A star marks what is bound to the surface. Each gas is the one written molecule, though some would condense or form dimers, as those of Al and Ga do strongly. Plane-wave PAW DFT on slabs in the DFT code, with no zero-point terms. A learned potential proposed the structures, r²SCAN+rVV10 converged them, and any other method is a single point on those. This sort missed our check against the temperatures at which chlorosilanes begin to exchange Cl for F on fluoride powders, which tests only an order. Over 14 cases, the path's highest point over the free reagent in r²SCAN+rVV10 put 16 of 22 like pairs (73%) in the measured order, where the mark was 75% and chance gives 50%. No other reagent or sort of surface was tested. Si(CH₃)₄, which doesn't react, lay above SiCl₄ on 5 of the 5 fluorides that have both values, where the mark was 5 of 6. No single step's measured barrier was found. RPBE has no dispersion term, so can put a state that dispersion binds, as it does a large adsorbed molecule, far too high. The methods' agreement is therefore also counted without it. A search with twice the effort and another seed led DFT to a highest saddle or a product over 0.1 eV lower in 8 of 28 repeated cases (by up to 1.19 eV), and to another sort of outcome in 3. On bare oxides alone, it found a lower one in 4 of 7. "], "members": [{"member": "Si", "note": "F* + SiCl₄ → Cl* + SiFCl₃. Si goes to a terminal F of the same Ti atom.", "r²SCAN+rVV10": 1.36, "HSE06-D3(BJ)": 1.48, "rev-vdW-DF2": 1.36, "RPBE": 2.13, "ωB97M-V": 1.48}, {"member": "Ti", "note": "F* + TiCl₄ → Cl* + TiFCl₃. Ti goes to a terminal F of the same Ti atom.", "r²SCAN+rVV10": 0.76, "HSE06-D3(BJ)": 0.82, "rev-vdW-DF2": 0.81, "RPBE": 1.49, "ωB97M-V": 0.85}], "agreement": {"margin": 0.03, "all methods but RPBE": {"on_each_member's_sign": {"agree": 2, "disagree": 0}, "on_each_pair's_order": {"agree": 1, "disagree": 0}}, "all methods": {"on_each_member's_sign": {"agree": 2, "disagree": 0}, "on_each_pair's_order": {"agree": 1, "disagree": 0}}, "HSE06-D3(BJ) against r²SCAN+rVV10": {"on_each_member's_sign": {"agree": 2, "disagree": 0}, "on_each_pair's_order": {"agree": 1, "disagree": 0}, "mean_difference": 0.09, "mean_absolute_difference_as_percent_of_the_mean_size": 8.5, "mean_absolute_difference_in_changes_between_members_as_percent_of_their_mean_size": 10.0}, "rev-vdW-DF2 against r²SCAN+rVV10": {"on_each_member's_sign": {"agree": 2, "disagree": 0}, "on_each_pair's_order": {"agree": 1, "disagree": 0}, "mean_difference": 0.025, "mean_absolute_difference_as_percent_of_the_mean_size": 2.4, "mean_absolute_difference_in_changes_between_members_as_percent_of_their_mean_size": 8.3}, "ωB97M-V against r²SCAN+rVV10": {"on_each_member's_sign": {"agree": 2, "disagree": 0}, "on_each_pair's_order": {"agree": 1, "disagree": 0}, "mean_difference": 0.105, "mean_absolute_difference_as_percent_of_the_mean_size": 9.9, "mean_absolute_difference_in_changes_between_members_as_percent_of_their_mean_size": 5.0}, "RPBE against r²SCAN+rVV10": {"on_each_member's_sign": {"agree": 2, "disagree": 0}, "on_each_pair's_order": {"agree": 1, "disagree": 0}, "mean_difference": 0.75, "mean_absolute_difference_as_percent_of_the_mean_size": 70.8, "mean_absolute_difference_in_changes_between_members_as_percent_of_their_mean_size": 6.7}}}, {"quantity": "the saddle's energy from the gas, in eV", "methods_and_checks": ["A model of a step in thermal atomic layer etching. Materials and reagents are varied systematically, so this pair needn't be a known or workable etch. A star marks what is bound to the surface. Each gas is the one written molecule, though some would condense or form dimers, as those of Al and Ga do strongly. Plane-wave PAW DFT on slabs in the DFT code, with no zero-point terms. A learned potential proposed the structures, r²SCAN+rVV10 converged them, and any other method is a single point on those. This sort missed our check against the temperatures at which chlorosilanes begin to exchange Cl for F on fluoride powders, which tests only an order. Over 14 cases, the path's highest point over the free reagent in r²SCAN+rVV10 put 16 of 22 like pairs (73%) in the measured order, where the mark was 75% and chance gives 50%. No other reagent or sort of surface was tested. Si(CH₃)₄, which doesn't react, lay above SiCl₄ on 5 of the 5 fluorides that have both values, where the mark was 5 of 6. No single step's measured barrier was found. RPBE has no dispersion term, so can put a state that dispersion binds, as it does a large adsorbed molecule, far too high. The methods' agreement is therefore also counted without it. A search with twice the effort and another seed led DFT to a highest saddle or a product over 0.1 eV lower in 8 of 28 repeated cases (by up to 1.19 eV), and to another sort of outcome in 3. On bare oxides alone, it found a lower one in 4 of 7. "], "members": [{"member": "Si", "note": "F* + SiCl₄ → Cl* + SiFCl₃. Si goes to a terminal F of the same Ti atom.", "r²SCAN+rVV10": 1.0, "HSE06-D3(BJ)": 1.0, "rev-vdW-DF2": 1.08, "RPBE": 2.13, "ωB97M-V": 1.11}, {"member": "Ti", "note": "F* + TiCl₄ → Cl* + TiFCl₃. Ti goes to a terminal F of the same Ti atom.", "r²SCAN+rVV10": 0.37, "HSE06-D3(BJ)": 0.27, "rev-vdW-DF2": 0.52, "RPBE": 1.49, "ωB97M-V": 0.45}], "agreement": {"margin": 0.03, "all methods but RPBE": {"on_each_member's_sign": {"agree": 2, "disagree": 0}, "on_each_pair's_order": {"agree": 1, "disagree": 0}}, "all methods": {"on_each_member's_sign": {"agree": 2, "disagree": 0}, "on_each_pair's_order": {"agree": 1, "disagree": 0}}, "HSE06-D3(BJ) against r²SCAN+rVV10": {"on_each_member's_sign": {"agree": 2, "disagree": 0}, "on_each_pair's_order": {"agree": 1, "disagree": 0}, "mean_difference": -0.05, "mean_absolute_difference_as_percent_of_the_mean_size": 7.3, "mean_absolute_difference_in_changes_between_members_as_percent_of_their_mean_size": 15.9}, "rev-vdW-DF2 against r²SCAN+rVV10": {"on_each_member's_sign": {"agree": 2, "disagree": 0}, "on_each_pair's_order": {"agree": 1, "disagree": 0}, "mean_difference": 0.115, "mean_absolute_difference_as_percent_of_the_mean_size": 16.8, "mean_absolute_difference_in_changes_between_members_as_percent_of_their_mean_size": 11.1}, "ωB97M-V against r²SCAN+rVV10": {"on_each_member's_sign": {"agree": 2, "disagree": 0}, "on_each_pair's_order": {"agree": 1, "disagree": 0}, "mean_difference": 0.095, "mean_absolute_difference_as_percent_of_the_mean_size": 13.9, "mean_absolute_difference_in_changes_between_members_as_percent_of_their_mean_size": 4.8}, "RPBE against r²SCAN+rVV10": {"on_each_member's_sign": {"agree": 2, "disagree": 0}, "on_each_pair's_order": {"agree": 1, "disagree": 0}, "mean_difference": 1.12, "mean_absolute_difference_as_percent_of_the_mean_size": 164.2, "mean_absolute_difference_in_changes_between_members_as_percent_of_their_mean_size": 1.6}}}, {"quantity": "the adsorption energy, in eV", "methods_and_checks": ["A model of a step in thermal atomic layer etching. Materials and reagents are varied systematically, so this pair needn't be a known or workable etch. A star marks what is bound to the surface. Each gas is the one written molecule, though some would condense or form dimers, as those of Al and Ga do strongly. Plane-wave PAW DFT on slabs in the DFT code, with no zero-point terms. A learned potential proposed the structures, r²SCAN+rVV10 converged them, and any other method is a single point on those. This sort missed our check against the temperatures at which chlorosilanes begin to exchange Cl for F on fluoride powders, which tests only an order. Over 14 cases, the path's highest point over the free reagent in r²SCAN+rVV10 put 16 of 22 like pairs (73%) in the measured order, where the mark was 75% and chance gives 50%. No other reagent or sort of surface was tested. Si(CH₃)₄, which doesn't react, lay above SiCl₄ on 5 of the 5 fluorides that have both values, where the mark was 5 of 6. No single step's measured barrier was found. RPBE has no dispersion term, so can put a state that dispersion binds, as it does a large adsorbed molecule, far too high. The methods' agreement is therefore also counted without it. A search with twice the effort and another seed led DFT to a highest saddle or a product over 0.1 eV lower in 8 of 28 repeated cases (by up to 1.19 eV), and to another sort of outcome in 3. On bare oxides alone, it found a lower one in 4 of 7. "], "members": [{"member": "Si", "note": "F* + SiCl₄ → Cl* + SiFCl₃.", "r²SCAN+rVV10": -0.36, "HSE06-D3(BJ)": -0.48, "rev-vdW-DF2": -0.28, "RPBE": 0.25, "ωB97M-V": -0.37}, {"member": "Ti", "note": "F* + TiCl₄ → Cl* + TiFCl₃.", "r²SCAN+rVV10": -0.39, "HSE06-D3(BJ)": -0.55, "rev-vdW-DF2": -0.29, "RPBE": 0.26, "ωB97M-V": -0.4}], "agreement": {"margin": 0.03, "all methods but RPBE": {"on_each_member's_sign": {"agree": 2, "disagree": 0}, "on_each_pair's_order": {"agree": 0, "disagree": 0, "too_close_to_tell": 1}}, "all methods": {"on_each_member's_sign": {"agree": 0, "disagree": 2}, "on_each_pair's_order": {"agree": 0, "disagree": 0, "too_close_to_tell": 1}}, "HSE06-D3(BJ) against r²SCAN+rVV10": {"on_each_member's_sign": {"agree": 2, "disagree": 0}, "on_each_pair's_order": {"agree": 0, "disagree": 0, "too_close_to_tell": 1}, "mean_difference": -0.14, "mean_absolute_difference_as_percent_of_the_mean_size": 37.3, "mean_absolute_difference_in_changes_between_members_as_percent_of_their_mean_size": 133.3}, "rev-vdW-DF2 against r²SCAN+rVV10": {"on_each_member's_sign": {"agree": 2, "disagree": 0}, "on_each_pair's_order": {"agree": 0, "disagree": 0, "too_close_to_tell": 1}, "mean_difference": 0.09, "mean_absolute_difference_as_percent_of_the_mean_size": 24.0, "mean_absolute_difference_in_changes_between_members_as_percent_of_their_mean_size": 66.7}, "ωB97M-V against r²SCAN+rVV10": {"on_each_member's_sign": {"agree": 2, "disagree": 0}, "on_each_pair's_order": {"agree": 0, "disagree": 0, "too_close_to_tell": 1}, "mean_difference": -0.01, "mean_absolute_difference_as_percent_of_the_mean_size": 2.7, "mean_absolute_difference_in_changes_between_members_as_percent_of_their_mean_size": 0.0}, "RPBE against r²SCAN+rVV10": {"on_each_member's_sign": {"agree": 0, "disagree": 2}, "on_each_pair's_order": {"agree": 0, "disagree": 0, "too_close_to_tell": 1}, "mean_difference": 0.63, "mean_absolute_difference_as_percent_of_the_mean_size": 168.0, "mean_absolute_difference_in_changes_between_members_as_percent_of_their_mean_size": 133.3}}}, {"quantity": "the reaction energy, in eV", "methods_and_checks": ["A model of a step in thermal atomic layer etching. Materials and reagents are varied systematically, so this pair needn't be a known or workable etch. A star marks what is bound to the surface. Each gas is the one written molecule, though some would condense or form dimers, as those of Al and Ga do strongly. Plane-wave PAW DFT on slabs in the DFT code, with no zero-point terms. A learned potential proposed the structures, r²SCAN+rVV10 converged them, and any other method is a single point on those. This sort missed our check against the temperatures at which chlorosilanes begin to exchange Cl for F on fluoride powders, which tests only an order. Over 14 cases, the path's highest point over the free reagent in r²SCAN+rVV10 put 16 of 22 like pairs (73%) in the measured order, where the mark was 75% and chance gives 50%. No other reagent or sort of surface was tested. Si(CH₃)₄, which doesn't react, lay above SiCl₄ on 5 of the 5 fluorides that have both values, where the mark was 5 of 6. No single step's measured barrier was found. RPBE has no dispersion term, so can put a state that dispersion binds, as it does a large adsorbed molecule, far too high. The methods' agreement is therefore also counted without it. A search with twice the effort and another seed led DFT to a highest saddle or a product over 0.1 eV lower in 8 of 28 repeated cases (by up to 1.19 eV), and to another sort of outcome in 3. On bare oxides alone, it found a lower one in 4 of 7. "], "members": [{"member": "Si", "note": "F* + SiCl₄ → Cl* + SiFCl₃.", "r²SCAN+rVV10": -0.33, "HSE06-D3(BJ)": -0.34, "rev-vdW-DF2": -0.3, "RPBE": -0.15, "ωB97M-V": -0.28}, {"member": "Ti", "note": "F* + TiCl₄ → Cl* + TiFCl₃.", "r²SCAN+rVV10": 0.0, "HSE06-D3(BJ)": -0.05, "rev-vdW-DF2": -0.02, "RPBE": 0.06, "ωB97M-V": 0.0}], "agreement": {"margin": 0.03, "all methods but RPBE": {"on_each_member's_sign": {"agree": 1, "disagree": 0, "too_close_to_tell": 1}, "on_each_pair's_order": {"agree": 1, "disagree": 0}}, "all methods": {"on_each_member's_sign": {"agree": 1, "disagree": 1}, "on_each_pair's_order": {"agree": 1, "disagree": 0}}, "HSE06-D3(BJ) against r²SCAN+rVV10": {"on_each_member's_sign": {"agree": 1, "disagree": 0, "too_close_to_tell": 1}, "on_each_pair's_order": {"agree": 1, "disagree": 0}, "mean_difference": -0.03, "mean_absolute_difference_as_percent_of_the_mean_size": 18.2, "mean_absolute_difference_in_changes_between_members_as_percent_of_their_mean_size": 12.1}, "rev-vdW-DF2 against r²SCAN+rVV10": {"on_each_member's_sign": {"agree": 1, "disagree": 0, "too_close_to_tell": 1}, "on_each_pair's_order": {"agree": 1, "disagree": 0}, "mean_difference": 0.005, "mean_absolute_difference_as_percent_of_the_mean_size": 15.2, "mean_absolute_difference_in_changes_between_members_as_percent_of_their_mean_size": 15.2}, "ωB97M-V against r²SCAN+rVV10": {"on_each_member's_sign": {"agree": 1, "disagree": 0, "too_close_to_tell": 1}, "on_each_pair's_order": {"agree": 1, "disagree": 0}, "mean_difference": 0.025, "mean_absolute_difference_as_percent_of_the_mean_size": 15.2, "mean_absolute_difference_in_changes_between_members_as_percent_of_their_mean_size": 15.2}, "RPBE against r²SCAN+rVV10": {"on_each_member's_sign": {"agree": 1, "disagree": 0, "too_close_to_tell": 1}, "on_each_pair's_order": {"agree": 1, "disagree": 0}, "mean_difference": 0.12, "mean_absolute_difference_as_percent_of_the_mean_size": 72.7, "mean_absolute_difference_in_changes_between_members_as_percent_of_their_mean_size": 36.4}}}]}